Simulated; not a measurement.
{"film": "amorphous Ge₂As₃Se₅", "guest": "Rb", "charge": "+1", "method": "Plane-wave PAW DFT in our DFT code, at Γ, in fixed periodic cells with one added atom of the guest. Many starts were proposed by a learned potential, and r²SCAN found every structure here, with a cutoff of 330 eV, coarse grids and a held total spin. Energies are single points at those structures, with a free spin and the program's search for lower electronic states, in r²SCAN, r²SCAN+rVV10 and PBEsol at 570 eV, and in HSE06 and DD-PBE0 at 510 eV. (The cutoffs are smooth, and the program's warnings quote their upper ends, 10% higher.) Another method may prefer another site, spin or path than r²SCAN's. DD-PBE0 is PBE0 with 1/ε∞ of exact exchange, here 0.14. A full shell with a wide gap was tested for a magnetic state only in r²SCAN. There is no spin–orbit coupling, and no thermal or zero-point term. A cell's highest filled and lowest empty Kohn–Sham levels are given where they lie at the guest, shifted for its images, which can put them outside the gap.", "cells": "The film is modelled by 6 periodic cells, with no surface, which were chosen from 10 for a low energy and a wide gap. First a learned NEP potential quenched them from the melt at a median rate of about 0.5 K/ps under 0.3 GPa, and the learned PET-MAD-S 1.6 annealed those. r²SCAN, in an earlier build of our DFT code, then aged each by keeping whichever of over 100 local disturbances lowered it, and r²SCAN+rVV10 relaxed it to zero stress. This record uses 2 of them.", "check_against_measurements": "This film and charge haven't been checked. In the method's main check, which it missed, singly charged ions' barriers in SiO₂ and As₂Se₃ were about a quarter too low. Six looser comparisons were from 56% too low to 31% too high, and four disputed or doubtful measurements were missed by factors of 2 to 9.", "known_errors": "Cells' barriers scatter by a median 21% of their mean. A missed chain leaves a barrier too high, and a missed site too low. Searched twice as hard from another seed, 11 barriers under 2.8 eV moved by a mean of 7% (37% at worst). Higher ones are usually too high: 11 moved by a mean of 12% (39% at worst), mostly downwards. The RPA, at r²SCAN's structures, differed from 113 full shells' barriers by a mean of 4%, and VASP's r²SCAN from 14 barriers by 1%. In cells four times as large, 9 barriers at charge +1 moved by a mean of 1.4%, and 3 other saddles weren't found again. Real films have rarer and deeper traps, and other defects, than a few small cells do.", "film_alone": {"atoms_in_a_cell": {"As": 30, "Ge": 20, "Se": 50}, "density_g_per_cm3": 4.48, "r²SCAN_permittivity_at_Γ_as_a_median_of_three_cells": {"static": 9.21, "optical": 6.99}, "gap_at_Γ_eV": {"r²SCAN": 1.32, "r²SCAN+rVV10": 1.31, "PBEsol": 1.06, "HSE06": 1.78, "DD-PBE0": 1.85}, "flaws_summed_over_these_cells": {"As with 4 bonds": 1, "Ge with 3 bonds": 2, "Ge with 2 bonds": 2, "Se with 3 bonds": 3, "Se with 1 bonds": 2}}, "definitions": "A cell's barrier is the highest top on the lowest chain of hops found that takes the guest from its lowest site to a site at least 10 Å away, and counts from the lowest site. The search, in r²SCAN, pulled the guest from the low sites in many directions, ran elastic bands between some of them, converged the saddles that mattered, and relaxed to both sides of each. The other methods were run only at the first site and r²SCAN's one or two highest tops, so they can miss their own highest. It's that atom's own barrier, with no field and no other defect. The charge is the whole cell's, and the barrier has no correction for its images. The film's strain energy is that of its atoms as they stand, with the guest taken away, over the untouched film. Its lasting change compares the last site with the first, each emptied and relaxed. Two of the film's atoms count as bonded up to 0.33 Å over their covalent radii's sum, unless both are Si, Ge, B or P and they share two or more N, O or C neighbours. A bond is listed as broken or made only if their distance also changes by over 0.5 Å, and a metal's contacts with metals, Si or Ge aren't listed.", "this_charge's_mean_energy_over_the_stablest_at_mid-gap_eV": {"r²SCAN": 0.0, "HSE06": 0.0}, "mean_barrier_eV": {"r²SCAN": 1.13, "r²SCAN+rVV10": 1.12, "PBEsol": 0.81, "HSE06": 1.08, "DD-PBE0": 1.05}, "methods_spread_percent_of_r²SCAN's": 28, "methods_agree_on_the_cells'_order": true, "rates": {"about": "log₁₀ of the rate a second of such a move, from each method's mean barrier, with an assumed prefactor of 10¹³ a second, no field, and the film and the charge unchanged. An error of 0.2 eV is 1.5 powers of ten at 400 °C.", "100 °C": {"r²SCAN": -2.3, "r²SCAN+rVV10": -2.1, "PBEsol": 2.1, "HSE06": -1.6, "DD-PBE0": -1.2, "r²SCAN's_slowest_and_fastest_cells": [-2.3, -2.1]}, "400 °C": {"r²SCAN": 4.5, "r²SCAN+rVV10": 4.6, "PBEsol": 6.9, "HSE06": 4.9, "DD-PBE0": 5.1, "r²SCAN's_slowest_and_fastest_cells": [4.5, 4.6]}}, "by_cell": {"cell 1": {"search": "48 pulls and 2 bands met 16 sites and 3 converged saddles, in 2,994 force calls, until nothing was left to try.", "barrier_eV": {"r²SCAN": 1.12, "r²SCAN+rVV10": 1.12, "PBEsol": 0.85, "HSE06": 1.1, "DD-PBE0": 1.06}, "r²SCAN": {"lowest_site": {"film's_bonds_changed": "none", "neighbours_Å": "Se 3.41, Se 3.42, Se 3.54, Se 3.57, Se 3.58, Se 3.60, As 3.60, Se 3.65, Se 3.81", "guest's_Bader_charge_e": 0.83, "cell's_moment_μB": 0, "film's_strain_energy_eV": 0.12, "atoms_within_3.6_Å_of_the_guest_xyz": "Se 2.48 -1.48 1.81; Se 2.92 1.69 -0.57; Se -2.26 2.48 -1.12; Se 0.78 1.24 -3.25; Se -2.94 -1.49 1.41; Se 0.70 2.99 1.87"}, "highest_top": {"distance_from_the_lowest_site_Å": 2.8, "film's_bonds_changed_since_then": "none", "neighbours_Å": "Se 3.14, Se 3.16, Se 3.24, Se 3.35, Ge 3.59", "guest's_Bader_charge_e": 0.83, "cell's_moment_μB": 0, "film's_strain_energy_eV": 0.75, "atoms_within_3.6_Å_of_the_guest_xyz": "Se 1.11 2.73 -1.09; Se -0.83 -1.92 -2.37; Se -0.63 -2.31 2.19; Se -0.38 1.72 2.85; Ge 0.25 -0.49 3.55"}, "hops": [{"top_eV": 1.12, "neighbours_at_the_top_Å": "Se 3.14, Se 3.16, Se 3.24, Se 3.35, Ge 3.59", "next_site_eV": 0.15, "neighbours_there_Å": "Se 3.44, As 3.54, Se 3.56, Se 3.56, As 3.62, Se 3.63, Ge 3.69, Se 3.71, Se 3.72, Se 3.90", "guest_moves_Å": 5.1, "film's_largest_move_Å": 0.4}, {"top_eV": 0.36, "top_is": "the highest point of a pull or a band, as no saddle converged", "neighbours_at_the_top_Å": "Se 3.30, As 3.35, Se 3.66, As 3.77, Se 3.91, Se 3.95, Ge 3.97, Se 3.97, Se 3.98", "next_site_eV": 0.11, "neighbours_there_Å": "Se 3.30, Se 3.38, Se 3.55, Se 3.56, Se 3.76, Se 3.88", "guest_moves_Å": 5.7, "film's_largest_move_Å": 0.6}, {"top_eV": 0.59, "neighbours_at_the_top_Å": "Se 3.18, Se 3.28, Se 3.41, Se 3.48, Se 3.51", "next_site_eV": 0.45, "neighbours_there_Å": "Se 3.22, Se 3.28, Se 3.35, Se 3.42, As 3.47, Se 3.52, Se 3.57, Ge 3.84", "guest_moves_Å": 4.6, "film's_largest_move_Å": 0.8, "lesser_sites_passed": 1}], "film's_bonds_changed_at_the_end": "none", "lasting_change_in_the_film_eV": 0.0}}, "cell 2": {"search": "65 pulls and 3 bands met 28 sites and 7 converged saddles, in 5,356 force calls, of which the last 3,671 gained little or nothing.", "barrier_eV": {"r²SCAN": 1.13, "r²SCAN+rVV10": 1.13, "PBEsol": 0.78, "HSE06": 1.06, "DD-PBE0": 1.05}, "r²SCAN": {"lowest_site": {"film's_bonds_changed": {"broken": {"As–Se": 1}, "made": {"As–Se": 1}}, "neighbours_Å": "Se 3.34, As 3.41, Se 3.41, Se 3.53, Se 3.54, Se 3.57, Se 3.89", "guest's_Bader_charge_e": 0.83, "cell's_moment_μB": 0, "film's_strain_energy_eV": -0.05, "atoms_within_3.6_Å_of_the_guest_xyz": "Se -2.64 1.43 -1.47; As 2.98 -1.51 -0.65; Se 0.38 1.16 3.18; Se -1.91 -2.48 -1.64; Se -3.09 -0.83 1.49; Se 1.21 3.33 -0.41"}, "highest_top": {"distance_from_the_lowest_site_Å": 8.1, "film's_bonds_changed_since_then": "none", "neighbours_Å": "Se 3.20, Se 3.24, Se 3.25, Ge 3.29, Ge 3.34, Se 3.42, As 3.50, Ge 3.52, Se 3.59, Se 3.60", "guest's_Bader_charge_e": 0.79, "cell's_moment_μB": 0, "film's_strain_energy_eV": 0.59, "atoms_within_3.6_Å_of_the_guest_xyz": "Se -0.08 3.19 0.23; Se -1.44 -2.56 -1.35; Se -1.61 1.12 -2.58; Ge -1.66 2.09 1.94; Ge 0.79 -3.15 -0.78; Se 1.31 0.35 3.14; As 2.55 -1.67 -1.72; Ge 2.36 -1.53 2.12; Se 3.51 -0.67 0.25"}, "hops": [{"top_eV": 0.7, "neighbours_at_the_top_Å": "Se 3.10, Se 3.12, Se 3.30, Se 3.35, Se 3.46, As 3.56", "next_site_eV": 0.27, "neighbours_there_Å": "Se 3.28, Se 3.31, As 3.32, As 3.35, Se 3.49, Se 3.75, Se 3.92", "guest_moves_Å": 4.8, "film's_largest_move_Å": 0.5}, {"top_eV": 1.13, "neighbours_at_the_top_Å": "Se 3.20, Se 3.24, Se 3.25, Ge 3.29, Ge 3.34, Se 3.42, As 3.50, Ge 3.52, Se 3.59, Se 3.60", "next_site_eV": 0.45, "neighbours_there_Å": "Se 3.31, Se 3.37, Se 3.42, Se 3.46, Se 3.62, Se 3.64, Se 3.66, Se 3.77, Se 3.83", "guest_moves_Å": 6.0, "film's_largest_move_Å": 3.0}], "film's_bonds_changed_at_the_end": {"made": {"As–Ge": 1}}, "lasting_change_in_the_film_eV": -0.01}}}, "doubts": ["Some of these results are doubtful; see the notes after them."], "notes_on_the_results": {"doubts": ["At the lowest site in cell 2, the guest binds to or undoes a flaw of the cell's own (Se with 1 bonds, Se with 3 bonds), which may hold some of the charge, and may be rarer in a real film."]}, "run_times": ["further relaxations at one charge, in r²SCAN at the searches' cutoff, in our DFT code, 2 runs (101 atoms): 94 to 107 s each on one H100.", "a stretch of the search for hops, in r²SCAN at the searches' cutoff, in our DFT code, 2 runs (101 atoms): 348 to 614 s each on one H100.", "single points in r²SCAN, with the search for lower states, in our DFT code, 5 runs (100 to 101 atoms): 341 to 1,227 s each on 8 vCPUs (AMD EPYC 9755).", "single points in r²SCAN, then r²SCAN+rVV10, then PBEsol, with the search for lower states, in our DFT code, 4 runs (101 atoms): 414 to 514 s each on 8 vCPUs (AMD EPYC 9755).", "single points in HSE06, then DD-PBE0, with the search for lower states, in our DFT code, 4 runs (101 atoms): 46 to 50 s each on one H100.", "relaxations of the film with the guest taken out, in r²SCAN at the searches' cutoff, in our DFT code, 2 runs (100 atoms): 808 to 1,659 s each on 4 vCPUs (AMD EPYC 9755)."]}